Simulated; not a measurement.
{"formula": "CaCu(CO3)2", "space_group": "P-1", "property": "band gap", "method": {"name": "HSE06, without phonons or spin–orbit coupling", "program": "dft", "known_error": "In our tests on nine magnetic oxides of copper, HSE06's gap was always wider than the measured one, by 1.4 eV on average."}, "notes": ["The least direct gap is taken within one spin.", "Excitations within a partly filled d shell can absorb light far below this gap.", "Coordinates of k are in the reciprocal axes of the conventional cell.", "The remaining notes are on the crystal's structure and ground state.", "r²SCAN can choose the wrong magnetic order, or give one to a crystal that really has none."], "caution": "The crystal's structure or ground state is in some doubt; see the notes after the results.", "values": {"band_gap_eV": 3.82, "gap_type": "between opposite spins", "valence_top_at": "zone-boundary point k = (0.5, −0.5, 0)", "conduction_bottom_at": "zone-boundary point k = (0.5, 0, 0)", "least_direct_gap_eV": 4.09, "least_direct_gap_at": "zone-boundary point k = (0.5, −0.5, 0)", "sizes_of_the_largest_moments_within_atomic_spheres_μB": {"Cu": 0.78}}, "structure": {"cell": {"a": 4.597, "b": 4.924, "c": 5.842, "alpha": 92.58, "beta": 109.4, "gamma": 116.87}, "sites": [["Ca", "1a", 0, 0, 0], ["Cu", "1g", 0, 0.5, 0.5], ["C", "2i", 0.4942, 0.2789, 0.73], ["O", "2i", 0.2253, 0.3056, 0.7295], ["O", "2i", 0.2386, 0.478, 0.2821], ["O", "2i", 0.4941, 0.026, 0.7552]], "relaxed_in": "r²SCAN", "starting_structure": "a calculated one from the Alexandria database"}, "ground_state": {"method": "r²SCAN", "program": "dft", "energy_above_hull_meV_per_atom": 2, "band_gap_eV": 1.47, "magnetic_order": "ferromagnetic", "kind_of_order_is_decided_in_this_method": false}, "notes_on_the_results": {"notes": ["The valence top is in the majority spin, and the conduction bottom in the other.", "The remaining notes are on the crystal's structure and ground state.", "The crystal's relaxation began in space group R-3 with 10 atoms in the primitive cell, and didn't keep that symmetry.", "The magnetic order is undecided, since the lowest states are too close to rank with confidence."]}, "run_times": {"this_property": ["HSE06 single point with band energies (10 atoms, 80 k-points, bands at 7 k-points, spin-polarised): 43 s on 16 vCPUs (AMD EPYC)."]}}